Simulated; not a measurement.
{"formula": "C10H12O8", "space_group": "P-1", "property": "relaxed structure and formation energy", "method": {"name": "r²SCAN+rVV10", "program": "dft", "known_error": "On molecular and organic crystals with hydrogen in our tests, none with a Hubbard U, it put 14 formation energies 0.1 eV per atom below their measured enthalpies, and made volumes 5% too small, on average. Its competing phases and elements may have used any of our builds. Put on one zero, their energies agreed within 0.13 meV per atom in nine of ten, but about one magnetic run in fifty ended in another state."}, "notes": ["The hull is built from a list of measured and predicted phases of these elements, in the same method. Most of those were relaxed by a learned potential and then loosely by DFT, which in a few left the potential's cell as it was.", "The formation energy leaves out zero-point energy, which matters with so much hydrogen.", "The cohesive energy is relative to free atoms, and not to free molecules.", "An organic compound can lie far above the hull and still keep, since its bonds change only over high barriers.", "A label such as C1 counts that element's sites, in the structure's order.", "The formation energy is relative to graphite, H₂ molecules and O₂ molecules.", "In a crystal of molecules, the gap in r²SCAN+rVV10 was typically 35 to 45% narrower than by G₀W₀ in our tests."], "values": {"formation_energy_eV_per_atom": -0.526, "energy_above_hull_meV_per_atom": 253, "cohesive_energy_eV_per_atom": 4.79, "band_gap_eV": 3.29, "gap_is_direct": true, "least_direct_gap_eV": 3.29, "density_g_per_cm3": 1.56, "volume_Å3_per_atom": 9.24, "magnetic_order": "none", "dimensions_of_bonding": 0, "is_polar": false, "nearest_neighbours_Å": {"C–H": 1.08, "C–O": 1.21, "C–C": 1.34}, "neighbours": {"C1 and C3": "2 O at 1.21 to 1.33 Å (125 to 126° apart) and 1 C at 1.49 to 1.50 Å", "C2": "3 C (1 at 1.34, 1 at 1.49 and 1 at 1.50 Å)", "C4 and C5": "3 H at 1.08 to 1.09 Å and 1 O at 1.44 to 1.45 Å", "H1, H2, H3, H4, H5 and H6": "1 C at 1.08 to 1.09 Å", "O1 and O2": "1 C at 1.21 Å", "O3 and O4": "2 C at 1.32 to 1.45 Å (115° apart)"}, "lowest_mixture_of_other_formulas": [{"formula": "H2O", "space_group": "R-3", "share_of_atoms": 0.6, "formation_energy_eV_per_atom": -1.067, "structure_is_from": "the Materials Project"}, {"formula": "C", "share_of_atoms": 0.3}, {"formula": "CO2", "space_group": "Pa-3", "share_of_atoms": 0.1, "formation_energy_eV_per_atom": -1.384, "structure_is_from": "the Materials Project"}], "energy_above_that_mixture_meV_per_atom": 253}, "measured": ["Measured at 110 K: a = 5.006 Å, b = 7.263 Å, c = 8.645 Å, α = 106.71°, β = 102.40° and γ = 92.12° (Kulathungage et al., Chemical Communications, 2024; COD 7133192). The relaxed volume is 5.2% smaller. In the measured cell, the relaxed fractional coordinates put every atom but H within 0.10 Å of its measured place, and every H within 0.23 Å. A measured place of H is often rough, above all where it was found with X-rays, which hardly see H and put it too near the atom that it is bonded to.", "Measured: volume 9.75 Å³/atom (110 K, diffraction).", "Measured: volume 9.93 Å³/atom (295 K, diffraction)."], "structure": {"cell": {"a": 4.859, "b": 7.148, "c": 8.566, "alpha": 107.21, "beta": 101.41, "gamma": 92.15}, "sites": [["C", "2i", 0.0745, 0.2875, 0.3159], ["C", "2i", 0.0752, 0.4224, 0.4875], ["C", "2i", 0.2372, 0.3691, 0.6322], ["C", "2i", 0.2784, 0.2246, 0.0825], ["C", "2i", 0.4085, 0.8195, 0.2876], ["H", "2i", 0.0899, 0.2465, -0.0003], ["H", "2i", 0.2806, 0.0695, 0.0721], ["H", "2i", 0.2512, 0.9004, 0.3454], ["H", "2i", 0.3102, 0.6881, 0.186], ["H", "2i", 0.4667, 0.2819, 0.0551], ["H", "2i", 0.4638, 0.086, 0.7558], ["O", "2i", 0.0926, 0.8579, 0.7497], ["O", "2i", 0.2117, 0.4368, 0.7753], ["O", "2i", 0.2805, 0.3406, 0.2527], ["O", "2i", 0.4131, 0.2373, 0.5815]], "relaxed_in": "r²SCAN+rVV10", "before_relaxation": {"source": "a measured one from the Crystallography Open Database", "space_group": "P-1", "cell": {"a": 5.006, "b": 7.263, "c": 8.645, "alpha": 106.71, "beta": 102.4, "gamma": 92.12}, "sites": [["C", "2i", 0.0689, 0.2911, 0.3172], ["C", "2i", 0.072, 0.4239, 0.4876], ["C", "2i", 0.2359, 0.37, 0.6324], ["C", "2i", 0.2678, 0.2339, 0.0876], ["C", "2i", 0.4222, 0.8208, 0.2887], ["H", "2i", 0.0949, 0.2416, 0.0121], ["H", "2i", 0.286, 0.0988, 0.0835], ["H", "2i", 0.2898, 0.9025, 0.3355], ["H", "2i", 0.323, 0.7061, 0.2009], ["H", "2i", 0.4225, 0.2845, 0.0536], ["H", "2i", 0.4654, 0.1061, 0.758], ["O", "2i", 0.0908, 0.8515, 0.7482], ["O", "2i", 0.2164, 0.4365, 0.7734], ["O", "2i", 0.2677, 0.3478, 0.2562], ["O", "2i", 0.4011, 0.2385, 0.5812]]}}, "notes_on_the_results": {"notes": ["DFT reaches this structure both by itself and after a learned potential has taken the relaxation's first steps. No distortion of lower symmetry was looked for, except any that an order of spins or orbitals brings, so the crystal may be unstable against one.", "Its volume ends 5% smaller than in the measured structure from which it began. The calculation leaves out thermal and zero-point expansion.", "The strongest bonds, judged by their lengths, form separate C₁₀H₁₂O₈ groups, and the shortest contact between those is H–H at 2.30 Å. Between atoms other than H it is C–O at 2.88 Å.", "Another structure of this formula, a measured one (COD 2007015) in space group P-1 too, made of separate C₅H₆O₄ molecules, lies 80 meV per atom below the crystal. That structure has a formation energy of −0.606 eV per atom and 9.0 Å³ per atom, and is listed with 30 atoms in its primitive cell. On its own mesh of k-points, that structure's gap is 4.1 eV in r²SCAN+rVV10.", "No moments survive from a start with parallel spins.", "The band gap is direct, at the zone-boundary point k = (0, 0.5, −0.5). Here k is in the reciprocal axes of the conventional cell."]}, "run_times": {"relaxation_and_ground_state": ["The learned potential PET-MAD, first guess at the structure, which DFT may not use (30 atoms): 17 s on 4 vCPUs (Intel Xeon).", "r²SCAN+rVV10 single point, 2 runs (30 atoms, 45 k-points, spin-polarised): 7 to 8 s each on 16 vCPUs (AMD EPYC).", "r²SCAN+rVV10 relaxation, 4 runs (30 atoms): from 10 s (24 k-points, 9 steps) to 22 s (45 k-points, 13 steps) on 16 vCPUs (AMD EPYC), summing to 60 s.", "r²SCAN+rVV10 single point with band energies, 3 runs (30 atoms, 45 k-points): from 6 s (bands at 30 k-points) to 10 s (bands at 132 k-points) on 16 vCPUs (AMD EPYC), summing to 23 s.", "Together these used 27 vCPU-minutes."]}}